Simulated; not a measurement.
{"formula": "La2Mg4CoPd", "space_group": "Amm2", "property": "magnetocrystalline anisotropy and orbital moments", "method": {"name": "r²SCAN with spin–orbit coupling, in the projected form, by second variation, summed by tetrahedra", "program": "dft", "known_error": "On 20 ferromagnetic metals in our tests, given their measured structures and orders, it had the measured easy direction for 16 and the anisotropy constant within a factor of two for 10, but another order can reverse its sign. r²SCAN has no unique form for spins that can tilt. On 60 random magnets with small cells, in the DFT code but with smearing, older PAW data and coarser k-meshes, the spin–orbit part in its multicollinear form, which we trust less, differed from the projected form's by a median of 21%, and had the other sign for 6. In the projected form, second variation came within 10% of self-consistent runs for 56 of the 58 of those that had both."}, "notes": ["These values belong to the calculated collinear order, which may well not be the real one, and another order would have others.", "The anisotropy is for 0 K, and includes the dipolar energy. We haven't tested the orbital moments against measurements.", "An element's sites are numbered as they come in the structure.", "The remaining notes are on the crystal's structure and ground state.", "r²SCAN puts the magnetic metals Cr, Fe and Co too low in energy beside many of their compounds, so one that has been made can seem unstable, most of all where that element is among its competing phases.", "r²SCAN can give a metal moments that are too large, or that the real one lacks, and can choose the wrong order."], "caution": "Some of these results are doubtful; see the notes after them.", "structure": {"cell": {"a": 8.497, "b": 4.268, "c": 10.397}, "sites": [["La", "2a", 0, 0, 0], ["La", "2b", 0.5, 0, 0.1159], ["Mg", "4c", 0.1945, 0, 0.7135], ["Mg", "4c", 0.3041, 0, 0.4025], ["Co", "2a", 0, 0, 0.2841], ["Pd", "2b", 0.5, 0, 0.832]], "relaxed_in": "r²SCAN", "starting_structure": "a calculated one from the Open Quantum Materials Database"}, "values": {"anisotropy_constant_MJ_per_m3": 0.051, "anisotropy_energy_meV_per_magnetic_atom": 0.061, "easy_axis": "c", "hard_axis": "b", "direction_is_clear_of_the_k_point_error": false, "spin_magnetisation_T": 0.08, "orbital_moments_μB": {"spins along c": {"La1": -0.002, "La2": -0.008, "Co": 0.073, "Pd": 0.002}, "spins along a": {"La1": -0.012, "La2": 0.0, "Co": 0.078, "Pd": 0.001}}}, "ground_state": {"method": "r²SCAN", "program": "dft", "energy_above_hull_meV_per_atom": 58, "magnetic_order": "ferromagnetic"}, "notes_on_the_results": {"notes": ["Spin–orbit coupling is added to the collinear state by second variation. In r²SCAN the spin moments within atomic spheres are La1 −0.09, Co 1.67 μB.", "The easiest direction comes out as c. Spins along a cost 0.061 meV per magnetic atom more, and along b, the hardest, 0.084. The barrier between the first two is K = 0.051 MJ/m³, to within about 0.041 from the k-points and how they are summed. K is too near its error, so which direction is easier isn't settled.", "In meV per magnetic atom, the energy along a less that along c is made of +0.043 from spin–orbit coupling in second variation with smearing, +0.017 from removing the smearing and +0.000 from the dipolar fields between the atoms (without a sample's shape). Half the change in each element's spin–orbit energy is La +0.031, Mg +0.000, Co −0.007, Pd +0.016. That splits what two elements cause together equally between them, and would add up to the first part if second order were exact.", "Orbital moments are means over a site's atoms, projected on orthogonalised (Löwdin) atomic orbitals, in second variation, and positive where parallel to the atom's spin.", "The anisotropy field 2|K|/M would be 1.65 T and the hardness 3.24, but no field, magnetic hardness or energy product is given as a value, since K's sign isn't settled.", "The dipolar part is summed over the spin density of the run without spin–orbit coupling. It leaves out each atom's field on itself, taking an atom to be all the points that lie nearest to it. With touching spheres as the atoms, it would be −0.001 meV per magnetic atom, in place of +0.000.", "In its projected form, r²SCAN sees the spin density only along the direction that is being tested, so a tilt of the spins away from that direction has no exchange field.", "The finest k-mesh has 2,400 points. The directions' energies are summed on it by tetrahedra, which have no smearing but converge more slowly with the k-mesh. The density, the spin and orbital moments and the elements' shares have a Gaussian smearing of 0.1 eV. The PAW data and the cutoff, of 561 eV, are the defaults of the DFT code."]}, "run_times": {"this_property": ["r²SCAN single point (8 atoms, 300 k-points, spin-polarised): 2.3 min on 4 vCPUs (Intel Xeon).", "NumPy and SciPy, dipolar sum over the spin density: 7 s on 4 vCPUs (Intel Xeon).", "r²SCAN single point with force-theorem magnetic anisotropy, continued from the converged state (8 atoms, 300 k-points, 2,400-point k-mesh for the non-self-consistent bands, spin-polarised): 13 min on 4 vCPUs (Intel Xeon).", "Together these used 63 vCPU-minutes."]}}